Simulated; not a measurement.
{"formula": "HfNb(PO4)3", "space_group": "R3c", "property": "second-order optical susceptibility", "method": {"name": "r²SCAN perturbation theory to third order, for the electrons at low frequency with the ions held", "program": "The DFT code, with our own scripts for the figures over directions", "known_error": "In our tests on 17 crystals with gaps over 1.5 eV in r²SCAN, a main entry was typically 15% from the one measured with infrared light and at worst 3 times it, in NaNO₂, and small entries were far rougher."}, "notes": ["The response has local fields but no excitons, and keeps r²SCAN's own gap, which is about 3.6 eV on its k-mesh, though a mesh can miss the band edges.", "d is half of χ⁽²⁾, in Voigt's notation with x along a and z along c. Symmetry, and Kleinman's at low frequency, gives the entries that aren't listed, and all change sign in the inverted crystal.", "A powder's d is Kurtz and Perry's root mean square over orientations, which ignores phase matching. The largest d is a size, without its sign.", "Miller's ratio is the powder's d over the cube of the mean linear susceptibility.", "The values leave out spin–orbit coupling.", "The remaining notes are on the crystal's structure and ground state.", "In a wide-gap oxide of Ti, V, Nb, Ta, Mo or W, the gap in r²SCAN is typically 0 to 15% below the measured edge of absorption, by our tests."], "structure": {"cell": {"a": 8.781, "c": 22.522}, "sites": [["Hf", "6a", 0, 0, -0.0016], ["Nb", "6a", 0, 0, 0.2155], ["P", "18b", 0.0564, 0.3813, 0.2745], ["O", "18b", 0.0231, 0.1967, 0.5534], ["O", "18b", 0.0439, 0.2003, 0.2647], ["O", "18b", 0.1453, 0.4602, 0.6179], ["O", "18b", 0.1739, 0.4665, 0.3295]], "relaxed_in": "r²SCAN", "starting_structure": "a calculated one from the Materials Project"}, "values": {"powder_d_pm_per_V": 1.68, "largest_d_with_pump_and_harmonic_polarised_alike_pm_per_V": 2.74, "light_polarised_for_that_d": "along c", "d_pm_per_V": {"d33": -2.74, "d22": 1.56, "d31": 1.02}, "refractive_indices_for_light_polarised": {"across c": 1.768, "along c": 1.735}, "miller_ratio_pm_per_V": 0.185}, "ground_state": {"method": "r²SCAN", "program": "dft", "energy_above_hull_meV_per_atom": 0, "magnetic_order": "none"}, "run_times": {"this_property": ["r²SCAN DFPT Raman tensors and χ⁽²⁾ with their ground state (34 atoms, 2×2×2 k-mesh, further k-points of its own for the field's response): 2.3 min on 16 vCPUs (Intel Xeon)."]}}